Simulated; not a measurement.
{"formula": "Ca2AgO2(AsO4)", "space_group": "Cmc2_1", "property": "refractive index and optical absorption", "method": {"name": "r²SCAN by independent particles, moved to HSE06's gap, without excitons, local fields, phonons or spin–orbit coupling", "program": "dft", "known_error": "In our tests on 54 crystals with direct gaps over 1.2 eV, it missed the refractive index measured below the gap by 3% on average, while Abbe numbers were about a quarter too high, and absorption near the edge was often only half the measured."}, "notes": ["Local fields, which are strong in a molecule or a molecular ion, would lower the index most along its bonds, and can halve the birefringence.", "If this gap lies between the filled and the empty d levels of Ag, excitations within that shell can absorb light far below it.", "The onsets share the error of HSE06's gap. In our one test on a compound with trivalent Cu, Ag or Au, the mixed-valent AgO, HSE06's gap was a few tenths of an eV narrower than the measured one, though it often overstates other metals' gaps between d levels.", "Coordinates of k are in the reciprocal axes of the conventional cell.", "The remaining notes are on the crystal's structure and ground state.", "In our tests on oxides and fluorides of Cu or Ag that is beyond divalent, the gap in r²SCAN was typically 45 to 65% narrower than HSE06's, which may itself be too wide."], "values": {"refractive_index_at_long_wavelengths": 1.93, "electronic_permittivity": 3.73, "refractive_index_at_589_nm": 2.02, "refractive_index_at_589_nm_by_polarisation": {"along a": 2.17, "along b": 1.71, "along c": 2.15}, "birefringence_at_long_wavelengths": 0.354, "birefringence_at_589_nm": 0.458, "abbe_number": 12, "onset_of_direct_absorption_at_1_per_μm_eV": 3.05, "onset_above_band_gap_eV": 0.29, "onset_of_direct_absorption_at_10_per_μm_eV": 3.45, "direct_absorption_at_589_nm_per_μm": 0, "efficiency_of_an_ideal_solar_cell_0.5_μm_thick_by_direct_absorption_percent": 3.7}, "structure": {"cell": {"a": 9.081, "b": 11.52, "c": 5.549}, "sites": [["Ag", "4a", 0, 0.0179, 0], ["Ca", "8b", 0.1904, 0.3827, 0.0171], ["As", "4a", 0, 0.313, 0.5629], ["O", "4a", 0, 0.3092, 0.2592], ["O", "4a", 0, 0.4488, 0.6882], ["O", "8b", 0.1524, 0.2509, 0.6803], ["O", "8b", 0.1556, 0.0133, 0.2539]], "relaxed_in": "r²SCAN", "starting_structure": "a calculated one from the Open Quantum Materials Database"}, "ground_state": {"method": "r²SCAN", "program": "dft", "energy_above_hull_meV_per_atom": 68, "magnetic_order": "none"}, "notes_on_the_results": {"notes": ["Every transition is moved up by 1.20 eV, which makes the least direct gap 2.96 eV, as in HSE06. The band gap in HSE06 is 2.76 eV, and without phonons nothing is absorbed between the two.", "The transition across r²SCAN's least direct gap, at a point near k = (0.16, 0.94, 0.47), is forbidden or nearly so: its Kane energy 2|p|²/m is under 0.01 eV. The first transition at that point whose mean Kane energy is 1 eV or more lies 1.56 eV higher.", "Some polarisation reaches 1 per μm at 3.01 eV, and at 3.19 eV all of them do, a spread of 0.18 eV. By axis, it is first reached at 3.14 eV along a, 3.19 eV along b and 3.01 eV along c.", "Up to 10 eV, the mean ε₂, smoothed by 0.1 eV, has peaks of 5.3 at 4.5 eV and 0.63 at 6.3 eV.", "Sunlight (AM1.5G) offers 3.4 mA/cm² above the band gap of 2.76 eV, of which a film 500 nm thick on a mirror, with no reflection at its front, absorbs 1.6 by direct transitions. With only the radiative loss of a perfect absorber with that gap, a film's efficiency would be 3.7%.", "In hindsight, the test on AgO probably shows no error of HSE06's."]}, "run_times": {"this_property": ["HSE06 single point with band energies (20 atoms, 36 k-points, bands at 5 k-points): 79 s on 16 vCPUs (AMD EPYC).", "r²SCAN single point with independent-particle optics, 2 runs (20 atoms, 54 k-points): 43 s (1 k-point for the optics, 49 empty bands) and 9.4 min (82 empty bands, k·p interpolation between the k-points) on 4 vCPUs (AMD EPYC).", "Together these used 62 vCPU-minutes."]}}